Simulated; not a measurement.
{"formula": "Zr3TiFe8", "space_group": "R3m", "property": "plasma frequency and Fermi velocity", "method": {"name": "r²SCAN", "program": "The DFT code and BoltzTraP2 26.3.1", "known_error": "In our tests on 28 metals, its plasma frequencies missed the measured ones by 13% in the median and were mostly too high, most of all in the magnets Fe and FeSn, at 1.7 and 2.6 times the measured."}, "notes": ["BoltzTraP2 interpolated the bands from 826 irreducible k-points. The sums over the Fermi surface are at 300 K, without spin–orbit coupling. The plasma frequency is Drude's, unscreened. All electrons are taken to have one mean free path λ, which isn't calculated. Correlations that make electrons heavier are left out.", "These are the figures of the magnetic order that is given, and can change much with that order.", "The remaining notes are on the crystal's structure and ground state.", "r²SCAN puts the magnetic metals Cr, Fe and Co too low in energy beside many of their compounds, so one that has been made can seem unstable, most of all where that element is among its competing phases.", "r²SCAN can give a metal moments that are too large, or that the real one lacks, and can choose the wrong order."], "structure": {"cell": {"a": 4.975, "c": 24.377}, "sites": [["Zr", "3a", 0, 0, 0], ["Zr", "3a", 0, 0, 0.1263], ["Zr", "3a", 0, 0, 0.5036], ["Ti", "3a", 0, 0, 0.6271], ["Fe", "3a", 0, 0, 0.3139], ["Fe", "3a", 0, 0, 0.8142], ["Fe", "9b", 0.167, 0.833, 0.3966], ["Fe", "9b", 0.1668, 0.8332, 0.8983]], "relaxed_in": "r²SCAN", "starting_structure": "a calculated one from the Materials Project"}, "values": {"plasma_frequency_eV": 3.3, "rms_fermi_velocity_1e5_m_per_s": 3.11, "resistivity_times_mean_free_path_1e-16_ohm_m2": 15.4, "lowest_plasma_frequency_eV": 3.2, "highest_plasma_frequency_eV": 3.34, "resistivity_times_mean_free_path_along_best_axis_1e-16_ohm_m2": 15.0, "resistivity_times_mean_free_path_along_worst_axis_1e-16_ohm_m2": 16.3, "spin_polarisation_of_current_percent": 4}, "ground_state": {"method": "r²SCAN", "program": "dft", "energy_above_hull_meV_per_atom": 2, "magnetic_order": "ferrimagnetic"}, "notes_on_the_results": {"notes": ["The plasma frequency is 3.34 eV in the ab plane and 3.20 along c, with a root mean square of 3.30.", "The resistivity times λ is 15.0 × 10⁻¹⁶ Ω m² in the ab plane and 16.3 along c, with a harmonic mean of 15.4.", "The mean plasma frequency is 2.38 eV for the majority spin and 2.29 eV for the minority spin, which add in squares. In these sums the two spins have 0.33 and 0.29 states per eV and atom, with root-mean-square velocities of 3.07 and 3.15 × 10⁵ m/s. With one relaxation time, the current's spin polarisation is 4%, in favour of the majority spin."]}, "run_times": {"this_property": ["r²SCAN single point with band energies, 10 runs (12 atoms, 500 k-points, spin-polarised): from 26 s (bands at 58 k-points) to 75 s (bands at 320 k-points) on 16 vCPUs (AMD EPYC), summing to 8.2 min.", "BoltzTraP2, band interpolation and Boltzmann transport, 4 runs (12 atoms, 17 bands): from 7 s (58 irreducible k-points) to 14 s (826 irreducible k-points) on 4 vCPUs (AMD EPYC), summing to 38 s.", "Together these used 2.2 vCPU-hours."]}}